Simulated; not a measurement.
{"formula": "TiAl3", "space_group": "I4/mmm", "property": "Bader charges", "method": {"name": "r²SCAN, with Bader's analysis of the density", "program": "our DFT code", "known_error": "In our tests on over 100 crystals, our DFT code's and VASP's mean charges of an element differed by 0.01 e in the median, and by about 0.3 e at most, in perchlorates, where our DFT code's match a calculation with all the electrons."}, "notes": ["A Bader charge is not an oxidation state: in a salt it's usually smaller, and in an alloy it also counts how the atoms share the space.", "Our own script averages the atoms' charges, and gives any maximum of the density on a bond between two like atoms of a non-metal or metalloid to those atoms.", "Electrons between the atoms, as in an electride, count as an atom's unless the density has a maximum there."], "caution": "The crystal's structure or ground state is in some doubt; see the notes after the results.", "values": {"mean_charges_e": {"Ti": 0.91, "Al": -0.3}, "mean_basin_volumes_Å3": {"Ti": 12.2, "Al": 16.8}}, "structure": {"cell": {"a": 3.824, "c": 8.561}, "sites": [["Ti", "2a", 0, 0, 0], ["Al", "2b", 0, 0, 0.5], ["Al", "4d", 0, 0.5, 0.25]], "relaxed_in": "r²SCAN", "starting_structure": "a calculated one from the Materials Project"}, "ground_state": {"method": "r²SCAN", "program": "our DFT code", "energy_above_hull_meV_per_atom": 10, "magnetic_order": "none"}, "notes_on_the_results": {"notes": ["The remaining notes are on the crystal's structure and ground state.", "The crystal lies 10 meV per atom above another structure of this formula, in space group I4/mmm too but with its atoms arranged differently."]}, "run_times": {"this_property": ["Our DFT code, r²SCAN single point with Bader charges (4 atoms, 3,456 k-points): 5 s on 4 vCPUs (AMD EPYC)."]}}